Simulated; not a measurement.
{"material": "amorphous Ag₁₃Te₈₇", "family": "selector and phase-change alloys", "design": {"base": "Te", "second": "Ag", "second_percent": 13, "third": null, "third_percent": 0, "fourth": null, "fourth_percent": 0}, "nominal_atomic_percent": {"Ag": 13.0, "Te": 87.0}, "method": "One cell of this glass, which learned potentials quenched from the melt and DFT then relaxed. One cell's values scatter about the glass's. The melts were cooled under a load, which was chosen to bring six trial glasses near their measured densities. So fast a quench leaves more disorder than a real glass has, and the composition may really crystallise or unmix. VASP then calculated the cells in r²SCAN+rVV10 at one k-point, without spin. A cell counts as relaxed if no force is over 0.15 eV/Å. A learned potential proposes how the ions follow a strain or a field, and directions in which it slides are pinned. That can leave one cell's modulus a fifth too high. The moduli are Voigt's averages, an upper bound. Neighbours are counted within 0.4 Å of the sum of their covalent radii but not across four-membered rings, and their means are over the atoms. The mean bond length averages each kind of bond's median. The formation energy is from the elements' crystals and molecules, whose runs had their own cutoff and k-meshes, with no correction. The electrons' responses are plain r²SCAN's. The spectrum is of independent electrons on a finer mesh, with the empty bands raised by HSE06's shift. Tauc's line is fitted where α is 100,000 to 400,000 per cm. The index is at 1550 nm, from that spectrum alone. The index leaves out the defects' absorption, below the Tauc gap or under 0.25 eV in r²SCAN. A nearly gapless cell's index can be a fifth from the others'.", "check_against_measurements": {"summary": "Against measurements on chalcogenide films and glasses, this method's mean error, and its root-mean-square error in a change, were: density 3% low and 4% (32 cases, and 1 with no value); Young's modulus 14% low and 20% (32 cases); index 7% high and 11% (18 cases); dielectric constant κ 4% high and 24% (8 cases, and 2 with no value); Tauc gap 22% low and 29% (27 cases). Over amorphous materials of all sorts, they were 1% high and 2% for 50 bond lengths, and 1% high and 13% for 53 coordination numbers. Between like materials the Tauc gap did no better than predicting no change. There were too few cases to judge dielectric constant κ. No formation energy or thermal conductivity was compared.", "properties": {"density": {"bar": "met", "least_change_taken_as_resolved": "10%"}, "Young's modulus": {"bar": "missed, with an error in a change of 20%, against a bar of 13% and 44% for predicting no change", "least_change_taken_as_resolved": "22%"}, "refractive index": {"bar": "missed, with an error in a change of 11%, against a bar of 3.5% and 22% for predicting no change", "least_change_taken_as_resolved": "13%"}, "mean bond length": {"bar": "missed, with an error in a change of 2.7% among films, against a bar of 2% and 22% for predicting no change", "least_change_taken_as_resolved": "4%"}, "mean coordination number": {"bar": "missed, with an error in a change of 13% (15% among films), against a bar of 10% and 69% for predicting no change", "least_change_taken_as_resolved": "17%"}}, "failed": {"Tauc gap, between like materials": "an error in a change of 29%, against a bar of 9% and 24% for predicting no change"}}, "atoms_in_the_cell": {"Ag": 14, "Te": 90}, "density_g_per_cm3": 6.228, "youngs_modulus_gpa": 23.27, "mean_coordination": 2.981, "mean_bond_length_angstrom": 2.87, "formation_energy_ev_per_atom": 0.096, "refractive_index": 5.546, "bulk_modulus_gpa": 20.7, "shear_modulus_gpa": 8.864, "hse06_gap_between_levels_at_gamma_ev": 0.265, "failures": ["It gave no response to a field. Its gap in r²SCAN is under 0.25 eV, which is too narrow for a finite field."], "structure_from_the_learned_potential": {"cubic_cell_side_angstrom": 14.909, "positions_angstrom": {"Ag": [[2.938, 9.339, 11.518], [9.512, 14.824, 13.996], [1.699, 2.1, 9.174], [12.318, 9.582, 6.714], [12.434, 6.126, 3.859], [13.902, 1.725, 14.352], [6.32, 2.416, 5.555], [2.849, 0.421, 14.622], [11.798, 11.769, 10.665], [3.453, 3.296, 5.156], [8.724, 6.321, 14.586], [9.95, 14.881, 5.292], [13.319, 14.172, 10.259], [5.936, 11.898, 12.544]], "Te": [[5.639, 0.775, 14.663], [10.962, 8.25, 3.039], [1.987, 4.047, 11.573], [8.302, 10.266, 0.442], [10.275, 5.899, 8.019], [9.374, 3.834, 5.557], [14.566, 11.578, 10.256], [13.233, 2.001, 10.803], [14.174, 7.152, 9.555], [0.468, 14.721, 8.133], [1.301, 6.592, 2.48], [4.084, 2.014, 7.646], [0.531, 3.222, 5.283], [4.57, 9.071, 6.761], [4.142, 7.175, 2.944], [14.35, 2.545, 2.15], [10.071, 12.228, 12.718], [2.478, 1.159, 11.663], [13.11, 12.599, 14.18], [0.66, 7.712, 11.994], [13.071, 12.443, 3.378], [6.986, 13.275, 14.86], [14.685, 10.743, 7.573], [4.721, 4.448, 0.092], [13.433, 5.198, 1.452], [3.274, 5.846, 8.736], [3.003, 13.024, 2.951], [12.576, 8.502, 0.127], [0.427, 4.154, 7.927], [0.505, 12.598, 1.153], [12.172, 3.711, 5.084], [5.616, 4.037, 3.354], [6.994, 9.328, 11.808], [8.442, 2.305, 0.458], [10.036, 1.745, 7.526], [13.537, 9.813, 4.011], [13.028, 6.791, 6.551], [11.06, 9.417, 9.343], [4.433, 11.184, 14.888], [0.467, 4.294, 13.887], [5.625, 13.246, 5.349], [12.02, 13.179, 6.345], [12.653, 3.316, 8.463], [3.253, 9.677, 4.266], [6.217, 7.779, 14.001], [7.826, 13.604, 7.04], [13.882, 0.433, 5.896], [6.899, 8.068, 4.036], [11.67, 3.155, 13.116], [10.576, 6.887, 10.798], [3.016, 14.341, 6.837], [9.793, 9.17, 5.539], [10.244, 8.343, 13.535], [2.293, 12.788, 13.802], [3.66, 6.079, 5.906], [8.466, 9.885, 8.476], [9.179, 11.712, 4.294], [11.851, 1.488, 3.289], [8.667, 6.424, 2.562], [7.664, 6.906, 8.537], [6.435, 10.44, 2.498], [4.357, 13.602, 10.919], [5.243, 11.403, 8.156], [2.955, 8.821, 14.463], [8.049, 12.745, 10.884], [6.884, 4.146, 9.501], [10.891, 13.89, 8.856], [5.853, 1.296, 11.85], [8.553, 0.653, 11.412], [6.504, 5.322, 5.788], [2.529, 0.836, 3.787], [10.613, 4.26, 0.83], [13.808, 9.768, 12.762], [1.597, 12.062, 5.274], [0.861, 9.307, 1.594], [4.505, 5.934, 12.569], [11.899, 14.861, 0.524], [2.497, 2.481, 1.441], [0.8, 7.389, 5.492], [1.465, 8.304, 8.27], [7.309, 4.135, 13.593], [10.562, 11.615, 1.891], [8.692, 14.62, 2.883], [6.12, 0.506, 3.536], [0.04, 14.627, 12.671], [5.024, 7.952, 10.11], [13.166, 5.44, 12.504], [7.166, 1.471, 8.001], [2.856, 11.469, 9.731], [9.183, 3.812, 11.099]]}}, "structure_relaxed_by_dft": {"cubic_cell_side_angstrom": 15.132, "positions_angstrom": {"Ag": [[2.864, 9.627, 10.837], [9.873, 0.414, 13.851], [1.48, 2.307, 9.517], [12.45, 9.08, 7.257], [12.83, 6.091, 3.698], [14.071, 1.719, 14.404], [7.285, 2.257, 5.005], [3.015, 0.241, 14.957], [11.86, 12.099, 11.069], [3.415, 3.475, 5.3], [9.056, 6.396, 14.562], [9.712, 0.262, 5.131], [13.432, 14.438, 10.407], [5.878, 12.015, 12.893]], "Te": [[5.736, 0.794, 0.188], [11.203, 8.205, 3.022], [2.312, 4.105, 11.626], [8.406, 10.536, 0.527], [10.408, 5.969, 8.416], [9.516, 3.803, 5.762], [14.57, 11.818, 10.402], [13.53, 2.079, 10.672], [14.782, 7.023, 10.033], [0.525, 15.095, 8.219], [1.325, 6.71, 2.856], [3.971, 2.198, 7.81], [0.612, 3.326, 5.391], [4.78, 9.273, 7.056], [4.256, 7.304, 3.151], [14.623, 2.521, 1.896], [10.016, 12.75, 12.984], [2.512, 0.975, 11.785], [13.176, 12.765, 14.339], [1.164, 8.102, 12.39], [13.45, 12.43, 3.576], [7.019, 13.21, 0.209], [14.441, 11.003, 7.731], [5.104, 4.915, 0.311], [13.802, 5.177, 1.266], [3.509, 5.706, 8.958], [2.816, 13.256, 3.03], [13.016, 8.578, 0.178], [0.44, 4.391, 7.958], [0.314, 12.746, 1.113], [12.164, 3.581, 4.801], [5.558, 4.108, 3.611], [6.981, 9.633, 11.824], [8.703, 2.36, 0.505], [10.109, 1.652, 7.669], [13.732, 9.75, 4.22], [13.551, 6.697, 6.32], [10.972, 9.684, 9.659], [4.249, 11.218, 0.012], [0.521, 4.294, 13.711], [5.652, 13.358, 5.43], [12.267, 13.362, 6.639], [12.824, 3.661, 8.501], [3.495, 9.82, 4.496], [6.701, 7.968, 14.032], [7.939, 14.123, 6.865], [13.963, 0.483, 6.101], [7.056, 8.107, 4.027], [11.966, 3.159, 12.965], [10.727, 7.223, 11.038], [3.032, 14.732, 6.791], [10.059, 8.977, 5.685], [10.59, 8.578, 13.896], [2.205, 12.943, 14.015], [3.942, 6.259, 6.268], [8.57, 9.858, 8.239], [9.435, 11.568, 4.622], [11.669, 1.189, 3.399], [8.784, 6.59, 2.434], [7.719, 6.75, 8.712], [6.475, 10.468, 2.56], [4.461, 13.85, 11.195], [5.392, 11.732, 8.318], [2.778, 8.835, 14.949], [7.985, 12.913, 11.121], [6.76, 4.155, 9.717], [10.941, 13.999, 9.014], [5.894, 1.313, 12.5], [8.477, 0.891, 11.47], [6.67, 5.394, 5.934], [2.637, 0.92, 3.996], [10.839, 4.398, 0.456], [14.116, 9.758, 12.966], [1.521, 12.308, 5.307], [0.747, 9.352, 1.918], [4.846, 6.12, 12.82], [12.033, 15.079, 0.33], [2.28, 2.347, 1.403], [1.054, 7.66, 5.725], [1.201, 8.796, 8.436], [7.408, 4.226, 13.945], [10.846, 11.792, 2.289], [8.542, 14.41, 2.684], [6.074, 0.344, 3.461], [0.076, 14.848, 12.759], [4.999, 7.951, 10.238], [13.408, 5.6, 12.53], [7.011, 1.653, 7.871], [2.887, 12.072, 9.631], [9.167, 3.707, 11.149]]}}, "run_times": ["melt and quench on the learned potential PET-MAD-S 1.6 (with VASP's single points, to correct its pressure), 6 runs (97 to 104 atoms): 4,966 to 7,530 s each on 4 vCPUs (AMD EPYC).", "r²SCAN+rVV10 relaxation in VASP, 6 runs (97 to 104 atoms): 1,108 to 3,649 s each on 16 vCPUs (AMD EPYC, Intel Xeon).", "a step, with no result, 4 runs: 110 to 197 s each on 16 vCPUs (AMD EPYC, Intel Xeon).", "r²SCAN+rVV10 elastic constants in VASP, 5 runs (97 to 104 atoms): 973 to 2,729 s each on 16 vCPUs (AMD EPYC).", "HSE06 levels in VASP, 4 runs (97 to 104 atoms): 315 to 613 s each on 16 vCPUs (AMD EPYC, Intel Xeon).", "r²SCAN optical spectrum in VASP, 4 runs (97 to 104 atoms): 753 to 981 s each on 16 vCPUs (AMD EPYC, Intel Xeon).", "r²SCAN+rVV10 elastic constants in VASP, with no result: 442 s on 16 vCPUs (AMD EPYC)."]}